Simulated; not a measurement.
{"formula": "K3Tl3SrI8", "space_group": "R-3m", "property": "orbital make-up of the electronic states", "method": {"name": "r²SCAN+rVV10, with Löwdin's projections of the states", "program": "our DFT code", "known_error": "In our tests on 61 crystals, our DFT code and VASP agreed within 0.05 eV on a centre and 1 point on a share nine times in ten, but another choice of orbitals often changes a share by 10 to 60% of itself, and typically moves a centre by 0.1 eV, or by 0.3 for an early metal's d and 0.7 for a metal's p."}, "notes": ["Our DFT code projects the states on free atoms' orbitals, made orthogonal by Löwdin's method, and our own script averages over energy, so counts and shares are approximate.", "A shell's centre is the mean energy of the middle 80% of its filled states, over all its element's atoms, and its marks are the means around their 10% and 90% points. Its count includes its share of the bonds, so a formally empty shell has one too.", "Energies are from the valence-band top, and states are counted down to −17 eV. A shell may have gaps between its marks, so its centre is a mean and needn't be a level. Weight in a distant band can pull a mark far out, and the centre too.", "The shares of the highest filled and the lowest empty state are means over any states that are degenerate with them. Those within 0.3 eV can differ, since a flatter band nearby can outweigh that state.", "The rest of the states lies in shells that aren't named, such as most elements' outer s, or in no orbital, as between the atoms. Most metals' empty p shells aren't projected on, so their neighbours' counts and shares take in part of that weight.", "The empty d shell of Sr is projected on for the shares, and not for the counts.", "The d shell of Sr is wide enough to take in part of the neighbours' states, so its weight in the filled states can be too high.", "These states are calculated without spin–orbit coupling, which would split I 5p and Tl 6p.", "The remaining notes are on the crystal's structure and ground state.", "Without spin–orbit coupling, the gap in r²SCAN+rVV10 of a halide of Tl or Pb is typically about 10% too narrow.", "With spin–orbit coupling a gap in r²SCAN+rVV10 is usually too narrow, so it needn't be nearer the real one than the gap without."], "structure": {"cell": {"a": 9.821, "c": 24.326}, "sites": [["K", "9d", 0.5, 0, 0.5], ["Tl", "9e", 0.5, 0, 0], ["Sr", "3a", 0, 0, 0], ["I", "6c", 0, 0, 0.2494], ["I", "18h", 0.1575, 0.8425, 0.0787]], "relaxed_in": "r²SCAN+rVV10", "starting_structure": "a calculated one from the Alexandria database"}, "values": {"filled_shells": {"K 3p": {"electrons_per_atom": 6.0, "centre_eV": -12.8, "lower_mark_eV": -12.9, "upper_mark_eV": -12.7}, "Tl 6s": {"electrons_per_atom": 2.0, "centre_eV": -3.66, "lower_mark_eV": -4.4, "upper_mark_eV": -0.2}, "Tl 6p": {"electrons_per_atom": 0.9, "centre_eV": null, "lower_mark_eV": null, "upper_mark_eV": -1.1}, "I 5p": {"electrons_per_atom": 5.6, "centre_eV": -1.18, "lower_mark_eV": -2.1, "upper_mark_eV": -0.5}}, "shares_within_0.3_eV_of_the_valence_band_top_percent": {"I 5p": 75, "Tl 6s": 22, "Sr 4d": 1, "the rest": 2}, "shares_within_0.3_eV_of_the_conduction_band_bottom_percent": {"Tl 6p": 68, "I 5p": 5, "the rest": 26}, "shares_of_the_highest_filled_state_percent": {"I 5p": 77, "Tl 6s": 22, "the rest": 1}, "shares_of_the_lowest_empty_state_percent": {"Tl 6p": 65, "I 5p": 2, "the rest": 33}}, "ground_state": {"method": "r²SCAN+rVV10", "program": "our DFT code", "energy_above_hull_meV_per_atom": 23, "magnetic_order": "none"}, "notes_on_the_results": {"notes": ["Part of Tl 6p lies far down, among the s bands, which pull its lower mark down to −11.3 eV, and can pull its centre too, which comes out at −3.01 eV, so neither is given as a value.", "The highest energy at which K 3p holds most of the states is −12.74 eV, and the next band begins 1.15 eV above that."]}, "run_times": {"this_property": ["Our DFT code, r²SCAN+rVV10 single point with density of states, 2 runs (15 atoms, 3×3×3 k-mesh, 7×7×7 k-mesh for the density of states): 39 to 41 s each on 16 vCPUs.", "Of these, the runs added for the analysis of the shells (methods run: r²SCAN+rVV10) used 11 vCPU-minutes.", "Of these, the runs added for the analysis of the band edges (methods run: r²SCAN+rVV10) used 10 vCPU-minutes.", "A calculation may also rest on runs that weren't added for it."]}}